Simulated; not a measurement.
{"formula": "KSrTaS4", "space_group": "P2_1/m", "property": "electric field gradients and quadrupole couplings", "method": {"name": "r²SCAN+rVV10", "program": "dft", "known_error": "In our tests on 74 crystals, 83 quadrupole couplings of various elements lay typically 10% from the measured ones, and within 25% four times in five, though small ones can be far off."}, "notes": ["The gradients are for atoms at rest. Vzz is the tensor's principal value of largest size. A coupling is the size of eQVzz/h, for the isotope's tabulated quadrupole moment Q (Stone, IAEA, INDC(NDS)-0833, 2021). A site's number counts its element's sites in the structure's order.", "Spin–orbit coupling is left out, which can move the gradients at and beside Ta. In our tests it moved some heavy elements' by next to nothing, and Bi's in Bi₂Se₃ by over half.", "The remaining notes are on the crystal's structure and ground state.", "The gap in r²SCAN+rVV10 is typically 20 to 30% too narrow, by our tests."], "structure": {"cell": {"a": 6.968, "b": 6.84, "c": 8.629, "beta": 107.63}, "sites": [["K", "2e", 0.2228, 0.25, 0.4331], ["Sr", "2e", 0.2708, 0.25, 0.9463], ["Ta", "2e", 0.7162, 0.25, 0.8072], ["S", "2e", 0.9049, 0.25, 0.0721], ["S", "2e", 0.9152, 0.25, 0.6425], ["S", "4f", 0.4983, 0.008, 0.2384]], "relaxed_in": "r²SCAN+rVV10", "starting_structure": "a calculated one from the Alexandria database"}, "values": {"sites": {"K": {"Vzz_1e21_V_per_m2": -0.44, "asymmetry": 0.36, "Vzz_axis": "at 20° to its shortest bond (to S)", "isotope": "39K", "quadrupole_coupling_size_MHz": 0.641, "highest_NQR_line_MHz": 0.327}, "Sr": {"Vzz_1e21_V_per_m2": 3.97, "asymmetry": 0.58, "isotope": "87Sr", "quadrupole_coupling_size_MHz": 29.3, "highest_NQR_line_MHz": 4.75}, "Ta": {"Vzz_1e21_V_per_m2": -10.7, "asymmetry": 0.63, "isotope": "181Ta", "quadrupole_coupling_size_MHz": 822, "highest_NQR_line_MHz": 169}, "S1": {"Vzz_1e21_V_per_m2": -1.42, "asymmetry": 0.69, "isotope": "33S", "quadrupole_coupling_size_MHz": 2.38, "highest_NQR_line_MHz": 1.28}, "S2": {"Vzz_1e21_V_per_m2": -1.18, "asymmetry": 0.41, "isotope": "33S", "quadrupole_coupling_size_MHz": 1.99, "highest_NQR_line_MHz": 1.02}, "S3": {"Vzz_1e21_V_per_m2": -1.4, "asymmetry": 0.45, "isotope": "33S", "quadrupole_coupling_size_MHz": 2.34, "highest_NQR_line_MHz": 1.21}}}, "ground_state": {"method": "r²SCAN+rVV10", "program": "dft", "energy_above_hull_meV_per_atom": 0, "magnetic_order": "none"}, "run_times": {"this_property": ["r²SCAN+rVV10 single point with electric field gradients (14 atoms, 96 k-points): 7 s on 16 vCPUs (AMD EPYC)."]}}